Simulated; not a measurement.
{"formula": "Dy2ZnS4", "space_group": "Pnma", "property": "electric field gradients and quadrupole couplings", "method": {"name": "r²SCAN", "program": "our DFT code", "known_error": "In our tests on 74 crystals, 83 quadrupole couplings of various elements lay typically 10% from the measured ones, and within 25% four times in five, though small ones can be far off."}, "notes": ["The gradients are for atoms at rest. Vzz is the tensor's principal value of largest size. A coupling is the size of eQVzz/h, for the isotope's tabulated quadrupole moment Q (Stone, IAEA, INDC(NDS)-0833, 2021). A site's number counts its element's sites in the structure's order.", "Any hyperfine field from the 4f moments of Dy is left out.", "The remaining notes are on the crystal's structure and ground state.", "Dy is calculated as trivalent, with its 4f electrons held in the core, so their moment and levels are left out. Its PAW file is pslibrary's, regenerated with an added f projector that was set by agreement with VASP.", "The gap in r²SCAN is usually too narrow, but the 4f levels that are left out, above all Pr's and Tb's, can really lie inside a wide gap, and make the real one narrower still."], "caution": "Some of these results are doubtful; see the notes after them.", "values": {"sites": {"Dy1": {"Vzz_1e21_V_per_m2": null}, "Dy2": {"Vzz_1e21_V_per_m2": null}, "Zn": {"Vzz_1e21_V_per_m2": -1.5, "asymmetry": 0.76, "Vzz_axis": "towards a neighbouring S", "isotope": "67Zn", "quadrupole_coupling_size_MHz": 4.42, "highest_NQR_line_MHz": 1.22}, "S1": {"Vzz_1e21_V_per_m2": 4.36, "asymmetry": 0.43, "isotope": "33S", "quadrupole_coupling_size_MHz": 7.32, "highest_NQR_line_MHz": 3.77}, "S2": {"Vzz_1e21_V_per_m2": 5.49, "asymmetry": 0.28, "isotope": "33S", "quadrupole_coupling_size_MHz": 9.21, "highest_NQR_line_MHz": 4.66}, "S3": {"Vzz_1e21_V_per_m2": 4.46, "asymmetry": 0.31, "isotope": "33S", "quadrupole_coupling_size_MHz": 7.48, "highest_NQR_line_MHz": 3.8}}}, "structure": {"cell": {"a": 13.49, "b": 7.879, "c": 6.301}, "sites": [["Dy", "4a", 0, 0, 0], ["Dy", "4c", 0.2336, 0.25, 0.4939], ["Zn", "4c", 0.4081, 0.25, 0.911], ["S", "4c", 0.069, 0.25, 0.7419], ["S", "4c", 0.4098, 0.25, 0.2731], ["S", "8d", 0.1681, 0.5154, 0.2454]], "relaxed_in": "r²SCAN", "starting_structure": "a calculated one from the Materials Project"}, "ground_state": {"method": "r²SCAN", "program": "our DFT code", "energy_above_hull_meV_per_atom": 19, "magnetic_order_without_4f_moments": "none"}, "notes_on_the_results": {"notes": ["In 10²¹ V/m², Vzz comes out as +3.38 (asymmetry 0.57) at Dy1 and +4.07 (asymmetry 0.23) at Dy2. That isn't given as a value, since the 4f electrons are frozen as a round shell, which leaves out their own gradient.", "The remaining notes are on the crystal's structure and ground state.", "Learned potentials relaxed some other structures of this formula and put them higher, and DFT didn't calculate them, so one may still be lower."]}, "run_times": {"this_property": ["Our DFT code, r²SCAN single point with electric field gradients (28 atoms, 72 k-points): 15 s on 16 vCPUs (AMD EPYC)."]}}